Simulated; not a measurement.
{"formula": "EuOs4Sb12", "space_group": "Im-3", "property": "relaxed structure and ground state", "method": {"name": "revPBE+D3", "program": "dft", "in_general": "The crystal is relaxed with density functional theory in a plane-wave PAW code, using revPBE+D3, with spin. That is revPBE, a GGA functional, with the D3(BJ) correction for dispersion forces. DFT starts from a learned potential's guess (PET-MAD or PET-OMat) where that lies near the starting structure, and from the starting structure too where the guess goes far. A few collinear magnetic orders are tried wherever a moment survives, and the relaxation keeps the starting symmetry unless such an order lowers it. All this is at 0 K, for perfectly ordered crystals, without zero-point energy, spin–orbit coupling or a Hubbard U."}, "notes": ["Eu's 4f electrons are in the valence. Functionals often place such levels poorly, and we haven't tested revPBE+D3 on them."], "structure": {"cell": {"a": 9.274}, "sites": [["Eu", "2a", 0, 0, 0], ["Os", "8c", 0.25, 0.25, 0.25], ["Sb", "24g", 0, 0.1565, 0.3422]], "relaxed_in": "revPBE+D3", "starting_structure": "a calculated one from the Materials Project", "before_relaxation": {"space_group": "Im-3", "cell": {"a": 9.659}, "sites": [["Eu", "2a", 0, 0, 0], ["Os", "8c", 0.25, 0.25, 0.25], ["Sb", "24g", 0, 0.1569, 0.3396]]}}, "values": {"volume_Å3_per_atom": 23.46, "density_g_per_cm3": 9.88, "formation_energy_eV_per_atom": -0.178, "band_gap_eV": 0.0, "magnetic_order": "ferromagnetic", "net_spin_moment_μB_per_formula_unit": 6.2, "largest_atomic_spin_moment_μB": 6.79}, "notes_on_the_results": {"notes": ["Relaxed EuOs₄Sb₁₂: space group Im-3, 17 atoms in the primitive cell, 23.46 Å³ per atom, 9.88 g/cm³", "Neighbours: Eu has 12 Sb at 3.49 Å [distorted icosahedron]. Os has 6 Sb at 2.62 Å [octahedron, angles 84 to 96°]. Sb has 2 Os at 2.62 Å (125° apart), 2 Sb at 2.90 and 2.93 Å and 1 Eu at 3.49 Å.", "Formation energy: −0.178 eV per atom, from bcc Eu (space group Im-3m, antiferromagnetic in revPBE+D3), hcp Os (space group P6_3/mmc) and rhombohedral Sb (space group R-3m).", "Magnetism: ferromagnetic, with a net moment of 6.20 μB per formula unit (μ₀M = 0.181 T). The moments within atomic spheres, whose radii are about 0.4 of each atom's shortest bond and so grow with it, are Eu 6.79, Os −0.07 μB.", "This is the lowest state found from three collinear starts. On the structure relaxed from parallel spins, rougher runs with fewer k-points give the states these energies in meV per Eu, by the share of Eu–Eu pairs that are opposed: parallel, 0; all at 8.03 Å, +5.5; half at 8.03 Å, +8.9. With the full k-points, and relaxed only where that promised a gain, the best other state lies 7.3 meV per Eu higher.", "Band gap (revPBE+D3): none, so it is a metal. The density of states at the Fermi level, averaged over about 0.1 eV, is 0.81 per eV per atom. Its spin polarisation is 24%, in favour of the majority spin."]}, "run_times": {"this_calculation": ["revPBE+D3 single point, 5 runs (17 atoms, spin-polarised): from 11 s (3×3×3 k-mesh) to 26 s (6×6×6 k-mesh) on 4 vCPUs, summing to 82 s.", "revPBE+D3 single point, 3 runs (34 atoms, spin-polarised): from 20 s (54 k-points, light settings) to 51 s (64 k-points, light settings) on 16 vCPUs, summing to 1.8 min.", "revPBE+D3 relaxation (17 atoms, 5×5×5 k-mesh, spin-polarised, 5 steps): 14 s on 16 vCPUs (AMD EPYC).", "revPBE+D3 single point with band energies (17 atoms, 6×6×6 k-mesh, bands at 35 k-points, spin-polarised): 15 s on 16 vCPUs (AMD EPYC).", "s-dftd3, D3 dispersion energies at several volumes (17 atoms): 1 s on 4 vCPUs (Intel Xeon).", "Together these used 42 vCPU-minutes."]}}